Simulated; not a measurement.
{"formula": "Rb2SiAs2", "space_group": "Ibam", "property": "Seebeck coefficient against doping and temperature", "of": {"carriers": "holes"}, "method": {"name": "Boltzmann equation at a constant relaxation time, on r²SCAN's bands with spin–orbit coupling and without rVV10", "program": "The DFT code and BoltzTraP2 26.3.1", "known_error": "In our only tests with gaps over 1 eV in r²SCAN, on three oxides and TiCoSb, whose gaps reach 2.2 eV, it fell short of all 14 measured coefficients, typically by a third."}, "notes": ["BoltzTraP2 interpolated the bands from 362 k-points that symmetry leaves distinct, and misses further points near the edges by about 2 meV.", "Each mass is that of one parabolic band with as many holes and the same conductivity or Seebeck coefficient.", "While one sign of carrier conducts, the coefficient depends on how the relaxation time changes with energy, and not on its length. The second set of values has scattering in proportion to the density of states, which in doped crystals missed measurements by more, nearly always falling short, and sometimes had the wrong sign.", "Doping only moves the Fermi level in the static crystal's bands, which is crude at 10²¹ per cm³. Phonon drag and polarons are left out, and whether the crystal can be so doped or so heated isn't calculated.", "The remaining notes are on the crystal's structure and ground state.", "The gap in r²SCAN+rVV10 is typically 20 to 30% too narrow, by our tests."], "caution": "Some of these results are doubtful; see the notes after them.", "structure": {"cell": {"a": 7.221, "b": 13.758, "c": 6.374}, "sites": [["Rb", "8j", 0.1618, 0.3549, 0], ["Si", "4a", 0, 0, 0.25], ["As", "8j", 0.162, 0.0966, 0]], "relaxed_in": "r²SCAN+rVV10", "starting_structure": "a calculated one from the Materials Project"}, "values": {"net_doping_per_cm3": [1e+18, 1e+19, 1e+20, 1e+21], "seebeck_coefficient_microvolt_per_K": {"300 K": [511, 315, 143, 51], "600 K": [619, 422, 234, 82], "900 K": [670, 477, 283, 105]}, "seebeck_coefficient_with_scattering_by_density_of_states_microvolt_per_K": {"300 K": [446, 252, 84, 45], "600 K": [545, 348, 163, 72], "900 K": [610, 415, 225, 88]}, "seebeck_coefficient_by_axis_microvolt_per_K": {"a": {"300 K": [497, 301, 122, -22], "600 K": [574, 376, 182, 8], "900 K": [607, 423, 228, 72]}, "b": {"300 K": [499, 303, 124, -14], "600 K": [577, 379, 186, 4], "900 K": [614, 418, 221, 28]}, "c": {"300 K": [516, 321, 150, 61], "600 K": [634, 437, 249, 92], "900 K": [685, 492, 297, 112]}}, "conductivity_over_relaxation_time_1e18_per_ohm_m_s": {"300 K": [0.03, 0.3, 2.8, 19], "600 K": [0.025, 0.25, 2.4, 18], "900 K": [0.021, 0.21, 2.1, 17]}, "conductivity_over_relaxation_time_by_axis_1e18_per_ohm_m_s": {"a": {"300 K": [0.011, 0.1, 0.91, 2.4], "600 K": [0.007, 0.069, 0.61, 2.1], "900 K": [0.0047, 0.046, 0.42, 2.0]}, "b": {"300 K": [0.018, 0.18, 1.5, 4.7], "600 K": [0.012, 0.12, 1.1, 4.0], "900 K": [0.0081, 0.08, 0.73, 3.3]}, "c": {"300 K": [0.062, 0.62, 5.9, 50], "600 K": [0.056, 0.56, 5.5, 48], "900 K": [0.052, 0.51, 5.0, 45]}}, "undoped_seebeck_coefficient_microvolt_per_K": {"900 K": -116}, "undoped_seebeck_coefficient_with_scattering_by_density_of_states_microvolt_per_K": {"900 K": 121}, "undoped_seebeck_coefficient_by_axis_microvolt_per_K": {"a": {"900 K": -542}, "b": {"900 K": 247}, "c": {"900 K": -75}}, "undoped_conductivity_over_relaxation_time_1e18_per_ohm_m_s": {"900 K": 0.0022}, "undoped_conductivity_over_relaxation_time_by_axis_1e18_per_ohm_m_s": {"a": {"900 K": 0.00098}, "b": {"900 K": 0.00058}, "c": {"900 K": 0.0051}}, "undoped_carriers_of_each_sign_per_cm3": {"900 K": 4.7e+16}, "fermi_level_below_the_valence_band_top_eV": {"300 K": [-0.09, -0.03, 0.06, 0.22], "600 K": [-0.24, -0.12, 0.01, 0.21], "900 K": [-0.42, -0.24, -0.05, 0.19]}, "conductivity_mass_in_electron_masses": {"300 K": [0.93, 0.94, 1.0, 1.5], "600 K": [1.1, 1.1, 1.2, 1.6], "900 K": [1.3, 1.3, 1.4, 1.7]}, "seebeck_mass_in_electron_masses": {"300 K": [1.1, 1.1, 1.2, 1.7], "600 K": [1.3, 1.3, 1.4, 1.4], "900 K": [1.4, 1.4, 1.4, 1.3]}, "highest_power_factor_over_relaxation_time_1e10_W_per_m_K2_s": {"300 K": 6.1, "600 K": 16, "900 K": 23}, "doping_at_that_power_factor_per_cm3": {"300 K": 6e+20, "600 K": 4e+20, "900 K": 4e+20}, "seebeck_coefficient_at_that_power_factor_microvolt_per_K": {"300 K": 71, "600 K": 144, "900 K": 168}, "with_a_coefficient_of_at_least_100_microvolt_per_K": {"highest_power_factor_over_relaxation_time_1e10_W_per_m_K2_s": {"300 K": 5.8}, "doping_at_that_power_factor_per_cm3": {"300 K": 2e+20}, "seebeck_coefficient_at_that_power_factor_microvolt_per_K": {"300 K": 101}}, "gap_of_these_bands_eV": 1.35}, "ground_state": {"method": "r²SCAN+rVV10", "program": "dft", "energy_above_hull_meV_per_atom": 0, "magnetic_order": "none"}, "notes_on_the_results": {"notes": ["The bands have a gap of 1.35 eV, against a gap of 1.35 eV without spin–orbit coupling.", "Within 0.3 eV of their top, the valence bands have maxima at the zone-boundary point k = (0, 1, 0) (one valley). Here k is in the reciprocal axes of the conventional cell. Valleys with a barrier of under 15 meV between them count as one.", "The undoped values hang on the gap, and the coefficient above all on the assumption that electrons and holes have the same relaxation time. At 900 K the two sets disagree even in its sign, so the bands alone don't settle it. At 900 K they hold only for a perfect crystal, since a real one's defects can outnumber so few carriers. At 300 and 600 K the gap is too wide for the sums to give them.", "The values without an axis are for grains of all orientations side by side. It can conduct under 5% as well along a as it does at best, so the coefficient there is of little use, and a few carriers of the other sign can set it.", "The highest power factor is sought among the dopings of 10¹⁷ to 10²¹ per cm³ that give the coefficient the carriers' own sign, and leave the Fermi level within 0.5 eV of the gap. At 300 K its coefficient is under 100 μV/K in size, so the carriers' own conduction of heat would leave a poor thermoelectric."]}, "run_times": {"this_property": ["r²SCAN single point, 2 runs (10 atoms): 8 s (32 k-points) and 8 s (135 k-points) on 4 vCPUs (AMD EPYC).", "r²SCAN single point with band energies, 2 runs (10 atoms, 32 k-points): 6 s (bands at 16 k-points) and 12 s (bands at 61 k-points) on 4 vCPUs (AMD EPYC).", "r²SCAN+SOC single point with band energies, 3 runs (10 atoms, 32 k-points): from 14 s (bands at 30 k-points) to 51 s (bands at 194 k-points) on 16 vCPUs (AMD EPYC), summing to 1.9 min.", "BoltzTraP2, band interpolation and Boltzmann transport (10 atoms, 8 bands, 362 irreducible k-points): 3 s on 4 vCPUs (AMD EPYC).", "BoltzTraP2, band interpolation and search for valleys (10 atoms, 8 bands, 362 irreducible k-points): 2 s on 4 vCPUs (AMD EPYC).", "Together these used 32 vCPU-minutes."]}}